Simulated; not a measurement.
{"formula": "BaU2O7", "space_group": "I4_1/amd", "property": "electronic permittivity and Born charges", "method": {"name": "HSE06 perturbation theory, with the ions held, on the structure from r²SCAN", "program": "dft", "known_error": "In our tests of HSE06 on 19 crystals without moments, the electronic permittivity was typically 2% from the measured one, and at worst 35% too low, but no tested crystal had Pa or a heavier actinide."}, "notes": ["The indices and the reflectance, at normal incidence, hold well below the gap and above the vibrations, and the polarisability is by Clausius and Mossotti's relation. A single permittivity is a mean over directions, and the single index and the reflectance follow from the mean electronic permittivity. The principal indices are listed lowest first, and the birefringence is their spread.", "Tensors have x along a and y in the plane of a and b, and a Born tensor is that of the atom at its site's listed position, with a row for each direction of the field. An element's sites are numbered in the structure's order.", "The structure's stability wasn't tested in HSE06.", "The values leave out spin–orbit coupling.", "The remaining notes are on the crystal's structure and ground state.", "Where empty 5f levels set the gap, that in r²SCAN can be far narrower than a hybrid functional's, and we haven't tested it against measurement.", "With spin–orbit coupling a gap in r²SCAN is usually too narrow, so it needn't be nearer the real one than the gap without."], "structure": {"origin_choice": 2, "cell": {"a": 7.16, "c": 11.995}, "sites": [["Ba", "4a", 0, 0.75, 0.125], ["U", "8d", 0, 0, 0.5], ["O", "4b", 0, 0.25, 0.375], ["O", "8e", 0, 0.25, 0.1539], ["O", "16f", 0.2383, 0, 0]], "relaxed_in": "r²SCAN", "starting_structure": "a calculated one from the Materials Project"}, "values": {"electronic_permittivity": 3.9, "refractive_index": 1.97, "principal_refractive_indices": [1.794, 2.059, 2.059], "birefringence": 0.265, "reflectance_below_the_gap": 0.107, "electronic_polarisability_Å3_per_formula_unit": 18.0, "electronic_permittivity_tensor": [[4.24, 0, 0], [0, 4.24, 0], [0, 0, 3.22]], "born_charges_e": [{"site": "Ba", "mean": 3.08, "tensor": [[3.23, 0, 0], [0, 3.23, 0], [0, 0, 2.77]]}, {"site": "U", "mean": 5.73, "tensor": [[5.76, 0, 0], [0, 7.57, 0.88], [0, -0.76, 3.85]]}, {"site": "O1", "mean": -2.37, "tensor": [[-2.1, 0, 0], [0, -2.1, 0], [0, 0, -2.93]]}, {"site": "O2", "mean": -2.44, "tensor": [[-4.97, 0, 0], [0, -0.74, 0], [0, 0, -1.62]]}, {"site": "O3", "mean": -1.82, "tensor": [[-3.26, 0, 0], [0, -1.12, -0.03], [0, -0.07, -1.07]]}]}, "ground_state": {"method": "r²SCAN", "program": "dft", "energy_above_hull_meV_per_atom": 0, "magnetic_order": "none"}, "run_times": {"this_property": ["HSE06 single point (20 atoms, 16 k-points): 54 s on 16 vCPUs (AMD EPYC).", "HSE06 DFPT permittivity and Born charges with their ground state (20 atoms, 16 k-points): 4.5 min on 16 vCPUs (AMD EPYC).", "Together these used 86 vCPU-minutes."]}}